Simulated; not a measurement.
{"formula": "Ga4SbAs3", "space_group": "P-43m", "property": "surface energy and band edges", "of": {"face": "(2 1 0)", "terminations": ["half a plane of Ga, with SbAs at 0.58 Å beneath it as cut", "half a plane of Ga, with Ga at 0.09 Å and 2 As at 0.71 Å beneath it as cut"]}, "method": {"name": "r²SCAN+rVV10 on a slab, with HSE06 for the band edges that are marked so", "program": "dft", "known_error": "In our tests on ten faces, ionisation energies were on average 0.4 eV off in HSE06 and 0.8 in r²SCAN, and up to 1.1 and 1.7 too low (MgO), and seven faces' affinities 0.3 and 0.4 eV off on average, and up to 0.9 and 1.2; the surface energy is untested."}, "notes": ["The band edges given are the crystal's own.", "The surface stress is rough: in our test on one face of a metal, it went from 0.8 to 1.9 N/m with the mesh and the thickness.", "The cut leaves half of one plane on each side, and a face that ends in a whole plane can have very different values.", "The cut breaks 7.4 Ga–As (2.47 Å) and 3.4 Ga–Sb (2.58 Å) bonds per nm², for the two new faces together.", "The slab's two sides differ, so its energy and stress are their means, and any pair of numbers is in the order of the terminations.", "The slab is bare and stoichiometric. A learned potential (PET-OMat) chose its cut and starting positions, from which r²SCAN+rVV10 relaxed it, with its middle held. A reconstruction may have been missed.", "The remaining notes are on the crystal's structure and ground state.", "The ground state's two gaps alone don't show whether spin–orbit coupling has inverted the bands.", "With spin–orbit coupling a gap in r²SCAN+rVV10 is usually too narrow, unless the bands are inverted, so it needn't be nearer the real one than the gap without."], "caution": "Some of these results are doubtful; see the notes after them.", "values": {"mean_surface_energy_J_per_m2": 1.05, "ionisation_energy_eV": [4.73, 4.85], "electron_affinity_eV": [4.27, 4.39], "ionisation_energy_hse06_eV": [4.82, 5.02], "electron_affinity_hse06_eV": [3.99, 4.19], "work_function_eV": [4.11, 4.23], "mean_tensile_surface_stress_averaged_over_directions_N_per_m": 1.4, "outer_atoms_move_out_from_slab_middle_A": [{"Ga": -0.6}, {"Ga": -0.64}]}, "structure": {"cell": {"a": 5.764}, "sites": [["Ga", "4e", 0.2584, 0.2584, 0.2584], ["Sb", "1a", 0, 0, 0], ["As", "3c", 0, 0.5, 0.5]], "relaxed_in": "r²SCAN+rVV10", "starting_structure": "an ordered model of a disordered alloy, made by putting other elements into a structure from the Materials Project or the Crystallography Open Database and relaxing it with the learned potential PET-OMat", "slab": {"atoms": 96, "thickness_A": 15.5, "surface_cell": {"a": 11.53, "b": 12.89, "gamma": 90.0}}}, "ground_state": {"method": "r²SCAN+rVV10", "program": "dft", "energy_above_hull_meV_per_atom": 29, "magnetic_order": "none"}, "notes_on_the_results": {"notes": ["Relaxing forms new Ga–As bonds of 2.59 Å in place of severed ones.", "It moves Ga atoms by up to 1.9 Å, so the values are of a face that has rearranged, and may no longer end as it was cut.", "The slab has next to no gap, because its faces have states of their own or charge passes between them. Moments or a larger reconstruction could open a gap and lower the energy.", "In the slab's middle the Fermi level lies 0.2 eV above the crystal's gap. In a thick crystal, charge would pass between the face and the inside and bend the bands, so the ionisation energy and the affinity may be too high by about as much.", "HSE06 was run on a mesh that is coarse for a slab with no gap, so its band edges are less sure.", "The values leave out spin–orbit coupling, which takes the crystal's gap from 0.46 to 0.32 eV, and can move both band edges. If it inverts the bands, the real face may have states that cross the gap.", "Another cut of this face gives 1.08 J/m².", "Another cut of this face, which the learned potential puts about as low or lower, wasn't calculated to the end or failed a check.", "The remaining notes are on the crystal's structure and ground state.", "In r²SCAN+rVV10, a gap as narrow as this crystal's is often half the real one, or less."]}, "run_times": {"this_property": ["The learned potential PET-OMat, first guess at the structure, which DFT may not use (8 atoms): 10 s on 4 vCPUs (Intel Xeon).", "The learned potential PET-OMat, screening and relaxations of candidate slabs, 3 runs (at most 128 atoms): from 52 s (1 face) to 2.8 min (9 faces) on 16 vCPUs, summing to 4.7 min.", "r²SCAN+rVV10 single point, 21 runs: from 23 s (24 atoms, 20 k-points, cell with vacuum) to 7.7 min (96 atoms, 25 k-points, cell with vacuum) on 16 vCPUs, summing to 44 min.", "r²SCAN+rVV10 single point, 5 runs: from 17 s (8 atoms, 180 k-points) to 73 s (8 atoms, 1,300 k-points) on 4 vCPUs (AMD EPYC), summing to 2.7 min.", "r²SCAN+rVV10 relaxation in a fixed cell, 11 runs (cell with vacuum): from 25 s (24 atoms, 12 k-points, 4 steps) to 8.7 min (96 atoms, 12 k-points, 8 steps) on 16 vCPUs (AMD EPYC), summing to 25 min.", "r²SCAN+rVV10 single point with band energies, 5 runs (cell with vacuum): from 67 s (40 atoms, 20 k-points, bands at 22 k-points) to 9.8 min (96 atoms, 25 k-points, bands at 14 k-points) on 16 vCPUs (AMD EPYC), summing to 20 min.", "r²SCAN+rVV10 single point with band energies (8 atoms, 5×5×5 k-mesh, bands at 1 k-point): 8 s on 4 vCPUs (AMD EPYC).", "HSE06 single point with band energies (8 atoms, 5×5×5 k-mesh, bands at 1 k-point): 28 s on 16 vCPUs (AMD EPYC).", "HSE06 single point, 3 runs (6 k-points, cell with vacuum): from 5.0 min (24 atoms) to 61 min (48 atoms) on 16 vCPUs (AMD EPYC), summing to 2.1 h.", "HSE06 single point, 2 runs (64 atoms, 4 k-points, cell with vacuum): 2.0 to 2.5 h each on 32 vCPUs (Intel Xeon).", "Together these used 203 vCPU-hours.", "These runs were for 6 cuts of its faces together."]}}